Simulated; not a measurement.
{"formula": "KBa4Ti5O14F", "space_group": "P4/mmm", "property": "orbital make-up of the electronic states", "method": {"name": "r²SCAN, with Löwdin's projections of the states", "program": "our DFT code", "known_error": "In our tests on 61 crystals, our DFT code and VASP agreed within 0.05 eV on a centre and 1 point on a share nine times in ten, but another choice of orbitals often changes a share by 10 to 60% of itself, and typically moves a centre by 0.1 eV, or by 0.3 for an early metal's d and 0.7 for a metal's p."}, "notes": ["Our DFT code projects the states on free atoms' orbitals, made orthogonal by Löwdin's method, and our own script averages over energy, so counts and shares are approximate.", "A shell's centre is the mean energy of the middle 80% of its filled states, over all its element's atoms, and its marks are the means around their 10% and 90% points. Its count includes its share of the bonds, so a formally empty shell has one too.", "What a shell has below the lowest energy that is counted, as in the 2s bands of N, O and F, is left out, so its count can be short.", "Energies are from the valence-band top, and states are counted down to −12 eV, or −17 for K 3p and Ba 5p. A shell may have gaps between its marks, so its centre is a mean and needn't be a level. Weight in a distant band can pull a mark far out, and the centre too.", "The shares of the highest filled and the lowest empty state are means over any states that are degenerate with them. Those within 0.3 eV can differ, since a flatter band nearby can outweigh that state.", "The rest of the states lies in shells that aren't named, such as most elements' outer s, or in no orbital, as between the atoms. Most metals' empty p shells aren't projected on, so their neighbours' counts and shares take in part of that weight.", "The empty d shell of Ba is projected on for the shares, and not for the counts.", "The d shell of Ba is wide enough to take in part of the neighbours' states, so its weight in the filled states can be too high.", "These states are calculated without spin–orbit coupling, which would split Ba 5p.", "The remaining notes are on the crystal's structure and ground state.", "The gap in r²SCAN is typically 20 to 30% too narrow, by our tests."], "structure": {"cell": {"a": 3.968, "c": 20.101}, "sites": [["K", "1a", 0, 0, 0], ["Ba", "2g", 0, 0, 0.1983], ["Ba", "2g", 0, 0, 0.3999], ["Ti", "1d", 0.5, 0.5, 0.5], ["Ti", "2h", 0.5, 0.5, 0.1044], ["Ti", "2h", 0.5, 0.5, 0.301], ["O", "2e", 0, 0.5, 0.5], ["O", "2h", 0.5, 0.5, 0.2003], ["O", "2h", 0.5, 0.5, 0.4001], ["O", "4i", 0, 0.5, 0.1016], ["O", "4i", 0, 0.5, 0.3006], ["F", "1c", 0.5, 0.5, 0]], "relaxed_in": "r²SCAN", "starting_structure": "a calculated one from the Materials Project"}, "values": {"filled_shells": {"K 3p": {"electrons_per_atom": 6.0, "centre_eV": -11.49, "lower_mark_eV": -11.6, "upper_mark_eV": -11.4}, "Ba 5p": {"electrons_per_atom": 5.9, "centre_eV": -10.56, "lower_mark_eV": -11.0, "upper_mark_eV": -8.3}, "Ti 3d": {"electrons_per_atom": 2.0, "centre_eV": -3.54, "lower_mark_eV": -4.9, "upper_mark_eV": -2.0}, "O 2p": {"electrons_per_atom": 5.1, "centre_eV": -2.57, "lower_mark_eV": -4.4, "upper_mark_eV": -1.0}, "F 2p": {"electrons_per_atom": 5.7, "centre_eV": -4.78, "lower_mark_eV": -5.8, "upper_mark_eV": -3.2}}, "shares_within_0.3_eV_of_the_valence_band_top_percent": {"O 2p": 97, "Ba 5d": 1, "the rest": 1}, "shares_within_0.3_eV_of_the_conduction_band_bottom_percent": {"Ti 3d": 95, "O 2p": 2, "Ba 5d": 2}, "shares_of_the_highest_filled_state_percent": {"O 2p": 98, "Ba 5d": 1, "the rest": 1}, "shares_of_the_lowest_empty_state_percent": {"Ti 3d": 96, "Ba 5d": 3}}, "ground_state": {"method": "r²SCAN", "program": "our DFT code", "energy_above_hull_meV_per_atom": 27, "magnetic_order": "none"}, "notes_on_the_results": {"notes": ["The highest energy at which K 3p holds most of the states is −11.37 eV, with no empty range between that and the next filled states. The highest energy at which Ba 5p holds most of the states is −10.17 eV, and the next band begins 4.30 eV above that."]}, "run_times": {"this_property": ["Our DFT code, r²SCAN single point with density of states, 2 runs (25 atoms, 147 k-points, 588-point k-mesh for the density of states): 37 to 46 s each on 16 vCPUs (Intel Xeon).", "Of these, the runs added for the analysis of the shells (methods run: r²SCAN) used 9.9 vCPU-minutes.", "Of these, the runs added for the analysis of the band edges (methods run: r²SCAN) used 12 vCPU-minutes.", "A calculation may also rest on runs that weren't added for it."]}}